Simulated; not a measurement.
{"formula": "Cs3KTl2Br6", "space_group": "C2/m", "property": "electric field gradients and quadrupole couplings", "method": {"name": "r²SCAN+rVV10", "program": "dft", "known_error": "In our tests on 74 crystals, 83 quadrupole couplings of various elements lay typically 10% from the measured ones, and within 25% four times in five, though small ones can be far off."}, "notes": ["The gradients are for atoms at rest. Vzz is the tensor's principal value of largest size. A coupling is the size of eQVzz/h, for the isotope's tabulated quadrupole moment Q (Stone, IAEA, INDC(NDS)-0833, 2021). A site's number counts its element's sites in the structure's order.", "Spin–orbit coupling is left out, which can move the gradients at and beside Tl. In our tests it moved some heavy elements' by next to nothing, and Bi's in Bi₂Se₃ by over half.", "We haven't compared a gradient at Tl with measurement, so the known error doesn't cover it.", "The remaining notes are on the crystal's structure and ground state.", "Without spin–orbit coupling, the gap in r²SCAN+rVV10 of a halide of Tl or Pb is typically about 10% too narrow.", "With spin–orbit coupling a gap in r²SCAN+rVV10 is usually too narrow, so it needn't be nearer the real one than the gap without."], "values": {"sites": {"Cs1": {"Vzz_1e21_V_per_m2": -3.74, "asymmetry": 0.16, "isotope": "133Cs", "quadrupole_coupling_size_MHz": 0.31, "highest_NQR_line_MHz": 0.066}, "Cs2": {"Vzz_1e21_V_per_m2": -3.77, "asymmetry": 0.06, "isotope": "133Cs", "quadrupole_coupling_size_MHz": 0.313, "highest_NQR_line_MHz": 0.067}, "K": {"Vzz_1e21_V_per_m2": 0.61, "asymmetry": 0.16, "isotope": "39K", "quadrupole_coupling_size_MHz": 0.891, "highest_NQR_line_MHz": 0.447}, "Tl": {"Vzz_1e21_V_per_m2": 2.7, "asymmetry": 0.12}, "Br1": {"Vzz_1e21_V_per_m2": -2.22, "asymmetry": 0.03, "Vzz_axis": "along its bonds to Cs and K", "isotope": "79Br", "quadrupole_coupling_size_MHz": 16.6, "highest_NQR_line_MHz": 8.29}, "Br2": {"Vzz_1e21_V_per_m2": -2.26, "asymmetry": 0.15, "Vzz_axis": "along its bonds to Cs and K", "isotope": "79Br", "quadrupole_coupling_size_MHz": 16.8, "highest_NQR_line_MHz": 8.45}}}, "structure": {"cell": {"a": 8.433, "b": 14.591, "c": 8.456, "beta": 109.38}, "sites": [["Cs", "2a", 0, 0, 0], ["Cs", "4g", 0, 0.3306, 0], ["K", "2d", 0, 0.5, 0.5], ["Tl", "4h", 0, 0.1658, 0.5], ["Br", "4i", 0.2463, 0, 0.7266], ["Br", "8j", 0.2388, 0.3352, 0.7229]], "relaxed_in": "r²SCAN+rVV10", "starting_structure": "a calculated one from the Alexandria database"}, "ground_state": {"method": "r²SCAN+rVV10", "program": "dft", "energy_above_hull_meV_per_atom": 41, "magnetic_order": "none"}, "notes_on_the_results": {"notes": ["By Löwdin's projections, Br1's p orbital along the axis of Vzz holds 1.86 electrons, and the two across it 1.80 each on average; Br2's p orbital along the axis of Vzz holds 1.86 electrons, and the two across it 1.80 each on average. These counts move charge from anions to cations, so they compare only between sites with like neighbours, and to about 0.03 electron. In our tests an imbalance of under 0.2 electron followed the gradient poorly."]}, "run_times": {"this_property": ["r²SCAN+rVV10 single point with electric field gradients (12 atoms, 84 k-points): 11 s on 16 vCPUs (Intel Xeon).", "r²SCAN+rVV10 single point (12 atoms, 84 k-points): 17 s on 16 vCPUs (Intel Xeon).", "Together these used 7.5 vCPU-minutes."]}}